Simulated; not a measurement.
{"formula": "CdNbO3F", "space_group": "P2_1/m", "property": "relaxed structure and formation energy", "method": {"name": "r²SCAN", "program": "dft", "known_error": "On oxides and halides in our tests, it missed measured formation enthalpies by 0.07 eV per atom and volumes by 1% on average. Its competing phases and elements may have used any of our builds. Put on one zero, their energies agreed within 0.13 meV per atom in nine of ten, but about one magnetic run in fifty ended in another state."}, "notes": ["The hull is built from a list of measured and predicted phases of these elements, in the same method. Most of those were relaxed by a learned potential and then loosely by DFT, which in a few left the potential's cell as it was.", "In our tests the cohesive energies of 22 transition metals missed by 0.4 eV per atom on average, and a compound carries its elements' errors in proportion.", "A label such as O1 counts that element's sites, in the structure's order.", "The formation energy is relative to hcp Cd, bcc Nb, O₂ molecules and F₂ molecules.", "Our list of phases has no other structure of this formula, so none was compared.", "In a wide-gap oxide of Ti, V, Nb, Ta, Mo or W, the gap in r²SCAN is typically 0 to 15% below the measured edge of absorption, by our tests."], "structure": {"cell": {"a": 6.658, "b": 3.746, "c": 7.091, "beta": 110.73}, "sites": [["Cd", "2e", 0.1358, 0.25, 0.2089], ["Nb", "2e", 0.3402, 0.25, 0.7925], ["O", "2e", 0.1023, 0.25, 0.8814], ["O", "2e", 0.2078, 0.25, 0.5287], ["O", "2e", 0.5768, 0.25, 0.134], ["F", "2e", 0.6456, 0.25, 0.7581]], "relaxed_in": "r²SCAN", "before_relaxation": {"source": "a calculated one from the Open Quantum Materials Database", "space_group": "P-1", "cell": {"a": 3.755, "b": 6.616, "c": 7.084, "alpha": 66.76, "beta": 89.31, "gamma": 89.1}, "sites": [["Cd", "2i", 0.2464, 0.3454, 0.2128], ["Nb", "2i", 0.251, 0.175, 0.788], ["O", "2i", 0.2479, 0.408, 0.8824], ["O", "2i", 0.2491, 0.9197, 0.1355], ["O", "2i", 0.2547, 0.3291, 0.517], ["F", "2i", 0.2537, 0.8781, 0.7283]]}}, "values": {"formation_energy_eV_per_atom": -2.563, "energy_above_hull_meV_per_atom": 17, "cohesive_energy_eV_per_atom": 5.38, "band_gap_eV": 4.21, "gap_is_direct": false, "least_direct_gap_eV": 4.25, "density_g_per_cm3": 5.47, "volume_Å3_per_atom": 13.79, "magnetic_order": "none", "dimensions_of_bonding": 3, "is_polar": false, "nearest_neighbours_Å": {"Nb–O": 1.76, "Nb–F": 2.13, "Cd–O": 2.15}, "neighbours": {"Cd": "4 O (1 at 2.15, 1 at 2.25 and 2 at 2.39 Å) and 2 F at 2.33 Å [CdO₄F₂ octahedron, uneven bonds, angles 74 to 107°]", "Nb": "5 O (4 at 1.76 to 1.97 and 1 at 2.38 Å) and 1 F at 2.13 Å [NbO₅F octahedron, uneven bonds, angles 73 to 106°]", "O1": "1 Nb at 1.90 Å and 3 Cd (1 at 2.25 and 2 at 2.39 Å)", "O2": "1 Nb at 1.76 Å and 1 Cd at 2.15 Å (Nb–O–Cd 164°)", "O3": "3 Nb (2 at 1.97 and 1 at 2.38 Å, the nearest two 144° apart)", "F": "1 Nb at 2.13 Å and 2 Cd at 2.33 Å"}, "shortest_distances_of_other_pairs_Å": {"Cd–Cd": 3.43, "Nb–Nb": 3.5, "Cd–Nb": 3.66}, "lowest_mixture_of_other_formulas": [{"formula": "CdNb2O6", "space_group": "Pbcn", "share_of_atoms": 0.75, "formation_energy_eV_per_atom": -2.608, "structure_is_from": "the Materials Project"}, {"formula": "CdF2", "space_group": "Fm-3m", "share_of_atoms": 0.25, "formation_energy_eV_per_atom": -2.495, "structure_is_from": "the Materials Project"}], "energy_above_that_mixture_meV_per_atom": 17}, "notes_on_the_results": {"notes": ["DFT reaches this structure both by itself and after a learned potential has taken the relaxation's first steps. No distortion of lower symmetry was looked for, except any that an order of spins or orbitals brings, so the crystal may be unstable against one.", "The crystal's relaxation began in space group P-1 with 12 atoms in the primitive cell, and ended within 0.03 Å of the higher symmetry of space group P2_1/m.", "Through its 4 O and 2 F, Cd shares edges with 4 Cd, and corners with 6 Nb. Through its 5 O and 1 F, Nb shares edges with 2 Nb, and corners with 6 Cd and 2 Nb (Nb–O–Nb 144°).", "No moments survive from a start with parallel spins.", "The band gap is indirect, from a point near k = (0.56, 0, −0.22) to the zone-boundary point k = (0.5, 0, −0.5). At their nearest, the two edges' k-points lie 0.30 Å⁻¹ apart. The least direct gap lies at a point near k = (0.54, 0, −0.27). Here k is in the reciprocal axes of the conventional cell."]}, "run_times": {"relaxation_and_ground_state": ["The learned potential PET-MAD, first guess at the structure, which DFT may not use (12 atoms): 15 s on 4 vCPUs (AMD EPYC).", "r²SCAN single point, 3 runs (12 atoms): from 25 s to 27 s (both of those: 54 k-points, spin-polarised) on 4 vCPUs (Intel Xeon), summing to 77 s.", "r²SCAN relaxation, 2 runs (12 atoms): 13 s (54 k-points, 10 steps) and 17 s (48 k-points, 7 steps) on 16 vCPUs (Intel Xeon).", "r²SCAN single point with band energies (12 atoms, 54 k-points, bands at 136 k-points): 10 s on 16 vCPUs (Intel Xeon).", "r²SCAN single point with band energies, 2 runs (12 atoms, 54 k-points): 17 s (bands at 33 k-points) and 18 s (bands at 67 k-points) on 4 vCPUs (Intel Xeon).", "Together these used 19 vCPU-minutes."]}}